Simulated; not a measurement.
{"material": "P4/nmm BiOCl(001) on monolayer MoS₂", "what": "A dielectric film's permittivity, and the inverse capacitance of its ideal interface, calculated in r²SCAN+rVV10", "check_against_measurements": "The interface capacitance from this method failed its check against measurements, so it is only an ideal, abrupt interface's and shouldn't be taken for a real device's. On six measured capacitors it did worse than guessing, being about 60 m²/F too low for two of amorphous Al₂O₃, for which sapphire stood in, and from 7 too low to 9 too high for the others. The permittivities were far better than guessing, but also missed the bars that were set beforehand: the static one through a few crystals with soft modes, and the electronic one narrowly.", "cell": {"method": "Both lattices are from r²SCAN+rVV10 in VASP, and the channel is strained to fit the film. This is the pair's smallest fit, whose faces needn't be those that would grow. The learned potential PET-MAD, with D3's dispersion, relaxed 32 placings and chose the endings and how the two lie, on a thicker channel that was then cut to one layer. r²SCAN+rVV10 in our DFT code then relaxed the stack to 0.01 eV/Å, within any symmetry that it nearly had, and with the channel's furthest plane of atoms held where that potential left it. The DFT runs have no spin. It wasn't searched for unstable modes, and nothing tests whether the two would react.", "film": {"bulk_lattice_lengths_A": [3.893, 3.893, 7.352], "atoms": 240, "thickness_between_outer_atoms_A": 34.7, "plane_at_the_interface_before_relaxing": "8 Cl"}, "channel": {"bulk_lattice_lengths_A": [3.175, 3.175, 12.402], "atoms": 42, "thickness_between_outer_atoms_A": 3.1, "plane_at_the_interface_before_relaxing": "14 S", "strain_in_the_plane": "+0.1% and −0.9%"}, "shortest_distance_across": "3.48 Å, from the channel's S to the film's Cl"}, "definitions": "The permittivity is along the film's normal. For a film of thickness t, 1/C per area is t/(ε ε₀) plus this one interface's inverse capacitance, and a capacitor's other interface adds its own. t counts from where the film would begin if all its atoms had the density of its middle, and each Å by which that plane is moved into the film adds 11.29/ε m²/F. A negative value only means that the film acts thinner than t. The added oxide thickness is the same quantity in Å of SiO₂. The channel's quantum capacitance is left out, and is a further term in series, which can be far larger. Here t counts from 2.09 Å above the channel's highest atom. Our DFT code's own output counts t from the input's dielectric_boundary, midway between the two sides, so it prints another value.", "with_relaxed_ions": {"method": "r²SCAN+rVV10, with holes drawn in by a charged sheet over the film. The ions relax in its field, at 0 K, with the film free along its normal and in shear but clamped in its plane. Constant forces cancel those that the first relaxation left.", "program": "our DFT code", "no_value": "It ran out of memory."}, "with_frozen_ions": {"method": "r²SCAN+rVV10, on 6×3 k-points with 0.026 eV of Fermi–Dirac smearing. A charged sheet over the film draws in 3×10¹² holes per cm², and the values come from a straight line through the potential's change in the film. The ions are frozen. Electrons were tried first, with frozen ions, and gave no value.", "program": "Our DFT code (PAW, 500 eV)", "known_error": "The permittivity was 5% too high on average, against 36 measured crystals. This inverse capacitance wasn't compared with measurements. A k-mesh twice as fine moved it by up to 0.3 m²/F on ten electrodes. VASP repeated it within 0.5 on five of the six stacks that had a value in both codes.", "errors_from_the_lines_bend_and_any_leak_alone": {"permittivity": 0.003, "inverse_capacitance_m2_per_F": 0.03}, "electronic_permittivity": 4.76, "inverse_interface_capacitance_m2_per_F": 9.7, "added_oxide_thickness_A": 3.4}, "bulk_crystal": {"method": "The dielectric response of the film's bulk crystal in r²SCAN+rVV10, along the film's normal, at 0 K and in a fixed cell", "program": "our DFT code", "known_error": "Against measurements, the electronic value was 5% too high on average (41 crystals). The static one was a median of 5% off (43), but up to 60% too high where a mode is soft, and over three times too high in rutile.", "pressure_at_this_lattice_GPa": -0.1, "static_permittivity": 11.8, "electronic_permittivity": 4.77}, "structure": {"about": "As relaxed above. The first 240 atoms are the film's.", "cell_in_the_plane_A": [[3.893, 3.893], [-15.572, 15.572]], "symbols": "Cl Bi O O Bi Cl Cl Bi O O Bi Cl Cl Bi O O Bi Cl Cl Bi O O Bi Cl Cl Bi O O Bi Cl Cl Bi O O Bi Cl Cl Bi O O Bi Cl Cl Bi O O Bi Cl Cl Bi O O Bi Cl Cl Bi O O Bi Cl Cl Bi O O Bi Cl Cl Bi O O Bi Cl Cl Bi O O Bi Cl Cl Bi O O Bi Cl Cl Bi O O Bi Cl Cl Bi O O Bi Cl Cl Bi O O Bi Cl Cl Bi O O Bi Cl Cl Bi O O Bi Cl Cl Bi O O Bi Cl Cl Bi O O Bi Cl Cl Bi O O Bi Cl Cl Bi O O Bi Cl Cl Bi O O Bi Cl Cl Bi O O Bi Cl Cl Bi O O Bi Cl Cl Bi O O Bi Cl Cl Bi O O Bi Cl Cl Bi O O Bi Cl Cl Bi O O Bi Cl Cl Bi O O Bi Cl Cl Bi O O Bi Cl Cl Bi O O Bi Cl Cl Bi O O Bi Cl Cl Bi O O Bi Cl Cl Bi O O Bi Cl Cl Bi O O Bi Cl Cl Bi O O Bi Cl Cl Bi O O Bi Cl Cl Bi O O Bi Cl S Mo S S Mo S S Mo S S Mo S S Mo S S Mo S S Mo S S Mo S S Mo S S Mo S S Mo S S Mo S S Mo S S Mo S", "positions_A": "-9.73 11.70 46.96; -11.67 13.65 45.59; -11.67 11.70 44.34; -9.73 13.65 44.34; -9.73 11.70 43.09; -11.67 13.65 41.76; -9.73 11.70 39.56; -11.67 13.65 38.23; -11.67 11.70 36.97; -9.73 13.65 36.97; -9.73 11.70 35.72; -11.67 13.65 34.39; -9.72 11.70 32.20; -11.67 13.65 30.87; -11.67 11.70 29.61; -9.72 13.65 29.61; -9.72 11.70 28.36; -11.67 13.65 27.03; -9.72 11.71 24.84; -11.67 13.65 23.51; -11.67 11.71 22.25; -9.72 13.65 22.25; -9.72 11.71 21.00; -11.67 13.65 19.67; -9.72 11.71 17.48; -11.67 13.65 16.14; -11.66 11.71 14.89; -9.72 13.66 14.89; -9.72 11.71 13.64; -11.65 13.67 12.30; -9.73 15.60 46.96; -11.67 17.54 45.59; -11.67 15.60 44.34; -13.62 13.65 44.34; -9.73 15.60 43.09; -11.67 17.54 41.76; -9.73 15.60 39.56; -11.67 17.54 38.23; -11.67 15.60 36.97; -9.73 17.54 36.97; -9.73 15.60 35.72; -11.67 17.54 34.39; -9.72 15.60 32.20; -11.67 17.54 30.87; -11.67 15.60 29.61; -9.72 17.54 29.61; -9.72 15.60 28.36; -11.67 17.54 27.03; -9.72 15.60 24.84; -11.67 17.55 23.51; -11.67 15.60 22.25; -9.72 17.55 22.25; -9.72 15.60 21.00; -11.67 17.55 19.67; -9.72 15.60 17.48; -11.67 17.55 16.14; -11.67 15.60 14.89; -13.61 13.65 14.89; -9.72 15.60 13.64; -11.68 17.53 12.29; -5.83 7.81 46.96; -7.78 9.76 45.59; -7.78 7.81 44.34; -5.83 9.76 44.34; -5.83 7.81 43.09; -7.78 9.76 41.76; -5.83 7.81 39.56; -7.78 9.76 38.23; -7.78 7.81 36.97; -5.83 9.76 36.97; -5.83 7.81 35.72; -7.78 9.76 34.39; -5.83 7.81 32.20; -7.78 9.76 30.87; -7.78 7.81 29.61; -5.83 9.76 29.61; -5.83 7.81 28.36; -7.78 9.76 27.03; -5.83 7.81 24.84; -7.78 9.76 23.51; -7.78 7.81 22.25; -5.83 9.76 22.25; -5.83 7.81 21.00; -7.78 9.76 19.67; -5.83 7.82 17.48; -7.77 9.76 16.14; -7.77 7.82 14.89; -5.83 9.76 14.89; -5.83 7.81 13.64; -7.78 9.76 12.30; -5.83 11.70 46.96; -7.78 13.65 45.59; -7.78 11.70 44.34; -9.73 9.76 44.34; -5.83 11.70 43.09; -7.78 13.65 41.76; -5.83 11.70 39.56; -7.78 13.65 38.23; -7.78 11.70 36.97; -9.73 9.76 36.97; -5.83 11.70 35.72; -7.78 13.65 34.39; -5.83 11.70 32.20; -7.78 13.65 30.87; -7.78 11.70 29.61; -9.72 9.76 29.61; -5.83 11.70 28.36; -7.78 13.65 27.03; -5.83 11.71 24.84; -7.78 13.65 23.51; -7.78 11.71 22.25; -9.72 9.76 22.25; -5.83 11.71 21.00; -7.78 13.65 19.67; -5.83 11.71 17.48; -7.77 13.66 16.14; -7.78 11.71 14.89; -5.83 13.65 14.89; -5.83 11.71 13.64; -7.78 13.65 12.30; -1.94 3.92 46.96; -3.89 5.86 45.59; -3.89 3.92 44.34; -1.94 5.86 44.34; -1.94 3.92 43.09; -3.89 5.86 41.76; -1.94 3.92 39.56; -3.89 5.86 38.23; -3.89 3.92 36.97; -1.94 5.86 36.97; -1.94 3.92 35.72; -3.89 5.86 34.39; -1.94 3.92 32.20; -3.89 5.86 30.87; -3.89 3.92 29.61; -1.94 5.86 29.61; -1.94 3.92 28.36; -3.88 5.87 27.03; -1.94 3.92 24.84; -3.88 5.87 23.51; -3.88 3.92 22.25; -1.94 5.87 22.25; -1.94 3.92 21.00; -3.88 5.87 19.67; -1.93 3.92 17.47; -3.88 5.87 16.14; 0.01 7.82 14.89; -1.93 5.87 14.89; -1.94 3.92 13.64; -3.90 5.85 12.29; -1.94 7.81 46.96; -3.89 9.76 45.59; -3.89 7.81 44.34; -5.83 5.86 44.34; -1.94 7.81 43.09; -3.89 9.76 41.76; -1.94 7.81 39.56; -3.89 9.76 38.23; -3.89 7.81 36.97; -1.94 9.76 36.97; -1.94 7.81 35.72; -3.89 9.76 34.39; -1.94 7.81 32.20; -3.89 9.76 30.87; -3.89 7.81 29.61; -1.94 9.76 29.61; -1.94 7.81 28.36; -3.88 9.76 27.03; -1.94 7.81 24.84; -3.88 9.76 23.51; -3.88 7.81 22.25; -1.94 9.76 22.25; -1.94 7.81 21.00; -3.88 9.76 19.67; -1.94 7.81 17.48; -3.88 9.76 16.14; -3.88 7.82 14.89; -5.83 5.87 14.89; -1.93 7.82 13.64; -3.86 9.78 12.30; -13.62 15.60 46.96; 0.01 1.97 45.59; 0.01 0.02 44.34; 1.95 1.97 44.34; -13.62 15.60 43.09; 0.01 1.97 41.76; -13.62 15.60 39.56; 0.01 1.97 38.23; 0.01 0.02 36.97; 1.95 1.97 36.97; -13.62 15.60 35.72; 0.01 1.97 34.39; -13.62 15.60 32.20; 0.01 1.97 30.87; 0.01 0.03 29.61; 1.95 1.97 29.61; -13.62 15.60 28.36; 0.01 1.97 27.03; -13.62 15.60 24.84; 0.01 1.97 23.51; 0.01 0.03 22.25; 1.96 1.97 22.25; -13.62 15.60 21.00; 0.01 1.97 19.67; -13.61 15.60 17.48; 0.01 1.98 16.14; 3.90 3.92 14.89; -13.61 17.55 14.89; -13.61 15.60 13.64; 0.02 1.99 12.30; 1.95 3.92 46.96; 0.01 5.86 45.59; 0.01 3.92 44.34; -1.94 1.97 44.34; 1.95 3.92 43.09; 0.01 5.86 41.76; 1.95 3.92 39.56; 0.01 5.86 38.23; 0.01 3.92 36.97; -1.94 1.97 36.97; 1.95 3.92 35.72; 0.01 5.86 34.39; 1.95 3.92 32.20; 0.01 5.86 30.87; 0.01 3.92 29.61; -1.94 1.97 29.61; 1.95 3.92 28.36; 0.01 5.87 27.03; 1.96 3.92 24.84; 0.01 5.87 23.51; 0.01 3.92 22.25; -1.94 1.97 22.25; 1.96 3.92 21.00; 0.01 5.87 19.67; 1.96 3.92 17.47; 0.01 5.87 16.14; 0.01 3.92 14.89; -1.93 1.98 14.89; 1.96 3.92 13.64; 0.02 5.88 12.30; -3.60 3.64 6.00; -1.47 8.00 7.56; -3.60 3.65 9.12; -5.83 5.87 6.00; -3.70 10.22 7.56; -5.83 5.87 9.12; -2.77 6.70 6.00; -4.53 7.16 7.56; -2.76 6.71 9.12; -8.05 8.09 6.00; -5.92 12.45 7.56; -8.06 8.09 9.12; -5.00 8.92 6.00; -6.76 9.39 7.56; -5.00 8.92 9.12; -10.28 10.32 6.00; -8.15 14.67 7.56; -10.27 10.32 9.12; -7.22 11.15 6.00; -8.98 11.61 7.56; -7.22 11.16 9.12; -12.51 12.54 6.00; -10.37 16.89 7.56; -12.51 12.53 9.12; -9.45 13.37 6.00; -11.21 13.83 7.56; -9.45 13.37 9.12; -14.73 14.77 6.00; 2.97 3.55 7.56; -14.72 14.77 9.12; -11.67 15.60 6.00; -13.43 16.06 7.56; -11.67 15.60 9.12; -1.38 1.42 6.00; 0.75 5.77 7.56; -1.39 1.42 9.12; 1.68 2.26 6.00; -0.09 2.71 7.56; 1.68 2.25 9.12; -0.55 4.47 6.00; -2.31 4.94 7.56; -0.55 4.47 9.12"}, "run_times": ["structure search with the learned potential PET-MAD and D3 (324 atoms): 961 s on 16 vCPUs (AMD EPYC).", "r²SCAN+rVV10 relaxation of the stack in our DFT code, with no result: 219 s on 32 vCPUs (AMD EPYC).", "r²SCAN+rVV10 relaxation of the stack in our DFT code, with no result: 720 s on 60 vCPUs (Intel Xeon).", "r²SCAN+rVV10 relaxation of the stack in our DFT code (282 atoms): 641 s on 60 vCPUs (AMD EPYC).", "r²SCAN+rVV10 gating of the stack in our DFT code, with no result, 2 runs: 2,055 to 7,978 s each on 60 vCPUs (Intel Xeon).", "r²SCAN+rVV10 gating of the stack with frozen ions in our DFT code (282 atoms): 2,037 s on 60 vCPUs (Intel Xeon).", "r²SCAN+rVV10 dielectric response of the bulk crystal in our DFT code (6 atoms): 39 s on 16 vCPUs (AMD EPYC)."]}